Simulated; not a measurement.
{"formula": "ZrRhGe", "space_group": "P-62m", "property": "relaxed structure and formation energy", "method": {"name": "r²SCAN", "program": "dft", "known_error": "On alloys and other crystals with few anions or none in our tests, it missed measured formation enthalpies by 0.05 eV per atom and volumes by 1.5% on average. Its competing phases and elements may have used any of our builds. Put on one zero, their energies agreed within 0.13 meV per atom in nine of ten, but about one magnetic run in fifty ended in another state."}, "notes": ["A learned potential took the relaxation's first steps, and DFT finished it. No distortion of lower symmetry was looked for, except any that an order of spins or orbitals brings, so the crystal may be unstable against one.", "The hull is built from a list of measured and predicted phases of these elements, in the same method. Most of those were relaxed by a learned potential and then loosely by DFT, which in a few left the potential's cell as it was.", "In our tests the cohesive energies of 22 transition metals missed by 0.4 eV per atom on average, and a compound carries its elements' errors in proportion.", "The states at the Fermi level are averaged over about 0.1 eV.", "A label such as Rh1 counts that element's sites, in the structure's order.", "The formation energy is relative to ω-Zr (lower in r²SCAN than its usual form), fcc Rh and diamond Ge."], "values": {"formation_energy_eV_per_atom": -0.915, "energy_above_hull_meV_per_atom": 89, "cohesive_energy_eV_per_atom": 5.92, "band_gap_eV": 0.0, "states_at_fermi_level_per_eV_per_atom": 0.16, "unenhanced_sommerfeld_coefficient_mJ_per_K2_per_mol_of_atoms": 0.37, "density_g_per_cm3": 8.71, "volume_Å3_per_atom": 16.95, "magnetic_order": "none", "dimensions_of_bonding": 3, "is_polar": false, "nearest_neighbours_Å": {"Rh–Ge": 2.58, "Zr–Rh": 2.77}, "neighbours": {"Zr": "5 Rh (1 at 2.77 and 4 at 2.80 Å), 6 Ge (2 at 2.98 and 4 at 3.03 Å) and 2 Zr at 3.60 Å", "Rh1": "6 Ge at 2.58 Å and 3 Zr at 2.77 Å", "Rh2": "3 Ge at 2.61 Å and 6 Zr at 2.80 Å", "Ge": "4 Rh (2 at 2.58 and 2 at 2.61 Å) and 6 Zr (2 at 2.98 and 4 at 3.03 Å)"}, "shortest_distances_of_other_pairs_Å": {"Ge–Ge": 3.2, "Rh–Rh": 3.6}, "lowest_mixture_of_other_formulas": [{"formula": "Zr4Rh7Ge6", "space_group": "Im-3m", "share_of_atoms": 0.498, "formation_energy_eV_per_atom": -0.913, "structure_is_by_analogy": true}, {"formula": "Zr5Ge4", "space_group": "P4_12_12", "share_of_atoms": 0.297, "formation_energy_eV_per_atom": -0.921, "structure_is_from": "the Materials Project"}, {"formula": "Zr2Rh5Ge", "space_group": "Pbam", "share_of_atoms": 0.205, "formation_energy_eV_per_atom": -0.906, "structure_is_from": "Alexandria"}], "energy_above_that_mixture_meV_per_atom": -1}, "structure": {"cell": {"a": 6.999, "c": 3.596}, "sites": [["Zr", "3f", 0.3956, 0, 0], ["Rh", "1a", 0, 0, 0], ["Rh", "2d", "1/3", "2/3", 0.5], ["Ge", "3g", 0.7356, 0, 0.5]], "relaxed_in": "r²SCAN", "before_relaxation": {"source": "a calculated one from the Open Quantum Materials Database", "space_group": "P-62m", "cell": {"a": 7.053, "c": 3.606}, "sites": [["Zr", "3f", 0.3974, 0, 0], ["Rh", "1a", 0, 0, 0], ["Rh", "2d", "1/3", "2/3", 0.5], ["Ge", "3g", 0.7365, 0, 0.5]]}}, "notes_on_the_results": {"notes": ["The crystal lies 89 meV per atom above another structure of this formula, one from the Materials Project in space group Pnma. That structure has a formation energy of −1.005 eV per atom and 16.7 Å³ per atom, and is listed with 12 atoms in its primitive cell. On its own mesh of k-points, that structure's gap is zero in r²SCAN. The Materials Project or the COD lists a sample in that space group.", "No lower state came from starting with parallel spins."]}, "run_times": {"relaxation_and_ground_state": ["The learned potential PET-MAD, first guess at the structure, which DFT may not use (9 atoms): 10 s on 4 vCPUs (AMD EPYC).", "r²SCAN single point, 5 runs (9 atoms): from 18 s (250 k-points, light settings) to 30 s (250 k-points, spin-polarised, light settings) on 4 vCPUs (Intel Xeon), summing to 1.9 min.", "r²SCAN relaxation (9 atoms, 297 k-points, 5 steps): 42 s on 4 vCPUs (Intel Xeon).", "r²SCAN single point with band energies (9 atoms, 396 k-points, bands at 148 k-points): 20 s on 16 vCPUs (Intel Xeon).", "Together these used 17 vCPU-minutes."]}}